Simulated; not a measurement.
{"formula": "Ag2In2SeS3", "space_group": "C2", "property": "point defect", "of": {"defect": "Se vacancy"}, "method": {"name": "DD-RSH-CAM supercell at one k-point, with the atoms held where r²SCAN+rVV10 left them after a search in PBEsol, and corrected for its size", "program": "VASP 6.6.1, with our DFT code for the band gap and the permittivities, and pydefect 0.10.1 for the correction", "known_error": "Seven anion vacancies' levels were 0.2 eV from measured ones on average."}, "notes": ["Charges from +2 to −2 were calculated, in a supercell of 48 atoms whose images lie 10.9 Å apart. There, at one mean-value k-point, away from Γ, VASP relaxed 13 defect structures with PBEsol, and then, with r²SCAN+rVV10, the best at each charge that the defect held. A relaxation stops, often at its first step in the second functional, once it is predicted to gain under 4 meV more in the first or 8 meV in the second, and that gain is counted. One that runs out of steps may have up to 50 meV left. The size correction (after Kumagai and Oba) uses a static permittivity of 9.8 to 10.5 by axis.", "The remaining notes are on the crystal's structure and ground state.", "r²SCAN+rVV10 puts Cu's and Ag's filled d levels too high, so such a compound's gap is typically 0.6 to 1.1 eV too narrow, and can close."], "values": {"host_band_gap_eV": 1.78, "stable_charges": [2, 0], "further_charges_may_be_stable": true, "transition_levels": [{"charges": "+2/0", "above_valence_band_eV": 0.61, "below_conduction_band_eV": 1.16}]}, "structure": {"cell": {"a": 12.827, "b": 5.879, "c": 5.974, "beta": 117.4}, "sites": [["Ag", "4c", 0.1346, 0, 0.8647], ["In", "4c", 0.1251, 0.4866, 0.377], ["Se", "2a", 0, 0.7459, 0], ["S", "2b", 0, 0.2502, 0.5], ["S", "4c", 0.2479, 0.2338, 0.2631]], "relaxed_in": "r²SCAN+rVV10", "starting_structure": "a calculated one from the Open Quantum Materials Database"}, "ground_state": {"method": "r²SCAN+rVV10", "program": "our DFT code", "energy_above_hull_meV_per_atom": 7, "magnetic_order": "none"}, "notes_on_the_results": {"notes": ["VASP then ran DD-RSH-CAM on five of the defect's structures and on the perfect cell, with the atoms held. Those are the states that were stable in r²SCAN or might become so, and the hybrid hasn't tested any other charge. The valence-band top is the perfect cell's highest level, moved by r²SCAN's step from its k-point to the true top, and the gap of 1.8 eV is DD-RSH-CAM's by our DFT code. DD-RSH-CAM's share of exact exchange falls from 100% at short range to 14% at long range, which is the inverse of the crystal's electronic permittivity, and is half way between at 0.4 Å.", "As the Fermi level rises through the gap, the defect's charge goes from +2 to 0. (+2/0) lies 0.61 eV above the valence-band top and 1.16 eV below the conduction-band bottom. It takes more than one electron at once, and there the charge +1 lies at most 0.61 eV higher (which is what a free hole adds to the charge of 0), so the size of any negative U isn't known. No negative state was found to be stable in the gap (though the crossing (0/−1) lies only 0.13 eV inside the conduction band).", "Counting from the valence-band top, the study from r²SCAN+rVV10's energies, in HSE06's gap of 1.3 eV, has (+2/0) at 0.26 eV; (0/−1) at 1.28 eV. That puts (+2/0) 1.08 eV and (0/−1) 0.07 eV below HSE06's conduction-band bottom.", "At a charge of +2, its 2 nearest In (at first 2.58 Å away) move about 0.9 Å outwards, and its 2 nearest Ag (at first 2.67 Å away) move about 0.5 Å outwards. At a charge of 0, its 2 nearest In (at first 2.58 Å away) move about 0.5 Å inwards, and its 2 nearest Ag (at first 2.67 Å away) move about 0.4 Å outwards."]}, "run_times": {"this_property": ["Our DFT code, r²SCAN DFPT permittivity and Born charges with their ground state (8 atoms, 200 k-points, further k-points of its own for the field's response): 87 s on 16 vCPUs (AMD EPYC).", "Our DFT code, RPA@r²SCAN dielectric matrix at one q-point with its ground state (8 atoms, 4 k-points, 834 empty bands, 150 eV screening cutoff): 19 s on 16 vCPUs (AMD EPYC).", "Our DFT code, DD-RSH-CAM single point (8 atoms, 75 k-points): 96 s on 16 vCPUs (AMD EPYC).", "Our DFT code, DD-RSH-CAM's screened stand-in single point with band energies (8 atoms, 75 k-points, bands at 1 k-point): 1.9 min on 16 vCPUs (AMD EPYC).", "Our DFT code, r²SCAN single point, 2 runs (8 atoms): 11 s (48 k-points) and 28 s (200 k-points) on 4 vCPUs (AMD EPYC).", "Our DFT code, r²SCAN single point with band energies (8 atoms, 128 k-points, bands at 194 k-points): 14 s on 16 vCPUs (AMD EPYC).", "Our DFT code, r²SCAN single point with band energies, 2 runs (8 atoms): 16 s (128 k-points, bands at 5 k-points) and 19 s (5×5×5 k-mesh, bands at 4 k-points) on 4 vCPUs (AMD EPYC).", "Our DFT code, HSE06 single point with band energies (8 atoms, 75 k-points, bands at 1 k-point): 1.7 min on 16 vCPUs (AMD EPYC).", "Our DFT code, r²SCAN DFPT Γ-point phonons, permittivity and Born charges with their ground state (8 atoms, 200 k-points, further k-points of its own for the field's response): 1.9 min on 16 vCPUs (AMD EPYC).", "pydefect, finite-size charge corrections, 20 runs: 2 to 4 s each on 4 vCPUs, summing to 46 s.", "Its runs, timed or not, include those on the perfect crystal, and the semilocal search for the defect's structures."]}}